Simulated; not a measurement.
{"defect": "a dangling bond on Si, backed by two Si and one O", "passivant": "Cl", "place": "0.6 Å into the Si from interface 2, the lower (001) face of Si under HfO₂", "stack": "HfO₂ on Si(001)", "series": ["one dangling bond's passivants (at H122, a dangling bond on Si, backed by two Si and one O) in a stack of HfO₂ on Si(001), by the passivant", "Cl on the dangling bonds in a stack of HfO₂ on Si(001)"], "model": "The clean cell has 237 atoms and is 10.9 × 10.9 Å in the plane. It repeats 17 Å of Si and 14 Å of amorphous HfO₂, with no vacuum. The cell is a periodic stack of 17 Å of Si(001), at its own r²SCAN lattice in the plane, and 14 Å of amorphous HfO₂, of about 10.0 g/cm³. The channel's two faces have 24 Si–O and 4 Si–H bonds, and 2 Si–Si between their own atoms. The film has just enough oxygen to close every shell. The learned potentials NEP89 and PET-MAD melted the film and cooled it over about 160 ps, with restraints that kept the faces' chosen bonds, the layers and a small dipole, and kept it from crystallising. It was chosen from several such quenches for a clean gap and a weak field in the channel, in r²SCAN. r²SCAN made and undid 24 defects in it, to let it settle, and relaxed its atoms and its period. A real interface has many local structures, and this is only one model.", "method": "Plane-wave PAW DFT in our DFT code, with waves that fade out about a cutoff of 510 eV and end at 561, the one k-point (¼, ¼, ¼) and 0.01 eV of Gaussian smearing. The meta-GGA r²SCAN and the screened hybrid HSE06 each relaxed all the atoms, at a fixed lattice. The learned potential PET-MAD, which knows no charge, relaxed 11 starts of the bare defect and 42 with the passivant, and proposed their forms. Rough neutral single points, and then the relaxed states' orbitals, suggested which charges could be stable with the Fermi level between about -1.6 and 2.7 eV on HSE06's scale below. No charge past ±4 was tried, nor past ±2 in a cell that differs from the clean one only by an O atom or an added H. r²SCAN relaxed the likeliest forms, and any that were built by rule, with the charge +1, 0 or −1 when bare and 0 with the passivant. In each charge that the passivated one held, it also relaxed any new form among the lowest two that another learned potential found from those forms and 32 or more distortions. For the passivated defect that search had two rounds, whose starts and forms are counted together, repeats included. The second had more and other distortions, and handed up to twice as many forms to r²SCAN. HSE06 relaxed the lowest of them, and further starts. Each charge's lowest state was then solved again with a free spin and a search for lower electronic states. A charge counts only if it stays at the defect, and its periodic images are removed by this study's own solution of Komsa and Pasquarello's model for layered dielectrics. The single points are only of the charges that HSE06 holds. So small a cell can't show a shallow level. A layer's band edges are calculated apart, in the same functional on a k-mesh, and lined up by the potential at its inner atoms. They are the bulk material's, and lack a thin layer's confinement, though a monolayer's are those of the lone sheet. A crystal's have r²SCAN's shift from spin–orbit coupling, which nothing else has, and a glass's lie in the tails of its bands. No energy has vibrations or temperature.", "known_errors": "Against 10 measured activation energies of H₂'s reaction with dangling bonds and of the H's loss, with zero-point terms, HSE06 was 0.35 eV off on average (16% of their size). That missed our marks, but beat predicting no change between like cases. The others' mean misses were: HISS 0.36 eV (17%), r²SCAN 0.39 eV (18%). At the Si and Ge of a channel, its barriers counted from H₂ in the gas were on average 0.33 eV too low (21%), and its energies to free an H atom 0.48 eV too high (18%). Some of the measured barriers count from H₂ dissolved in the oxide, which could move that first error by 0.1 eV (6%) either way. Those are all in Si, SiGe, SiC or SiO₂, and no other material's, passivant's or step's energy was checked. r²SCAN's anharmonic X–H stretches were on average 2.6% from 12 measured ones, some of them on free surfaces. That failed our check, as it did no better between like cases than predicting no change. Against 10 measured levels of dangling bonds at Si and SiC under SiO₂, HSE06 was 0.58 eV off on average (28% of the gap). That failed our check, as it did no better between like cases than predicting no change. On Si its +1/0 levels were on average 0.31 eV too low (28%), and its 0/−1 levels 0.13 eV too high (12%). On SiC those of a C adatom over a second-layer C, which may not be the measured centre, were 2.01 eV too high (62%). Against 46 measured levels of main-group defects in bulk crystals, placed in the middle of such stacks' channels, HSE06 gave a value for 43, and was 0.13 eV off on average (7% of the gap). That missed our marks, but beat predicting no change between like cases. Against 24 measured levels of transition metals placed likewise, HSE06 was 0.18 eV off on average (13% of the gap). That passed our check. Against 9 measured levels in insulators, which are less surely assigned, HSE06 gave a value for 7, and was 0.54 eV off on average (8% of the insulator's calculated gap), mostly too low. That missed our marks, but beat predicting no change between like cases. Against 36 measured valence offsets at insulators, HSE06 was 0.73 eV off on average (36% of their size), mostly too low. That missed our marks, but beat predicting no change between like cases. HSE06's isotropic hyperfine couplings were a median of 22% from 9 measured ones. That missed our marks, but beat predicting no change between like cases. This stack's HSE06 barrier for holes from Si into amorphous HfO₂, as a mean over its interfaces, is 0.20 eV (8%) under the median of 6 laboratories' measurements, which span 0.6 eV. This stack's HSE06 barrier for electrons from the valence edge of Si into amorphous HfO₂, as a mean over its interfaces, is 0.07 eV (2%) under one laboratory's measurement. A 4×4 k-mesh moved r²SCAN's formation energies of seven defects by up to 0.03 eV (about 1%) in a stack on Si that is 12 Å wide, and a Si vacancy's by 0.18 eV (about 5%) in one of 11 Å. The search for forms had one round unless the method says two, and it can miss a lower one, above all in a glass. After one round, a harder search put some charge over 0.1 eV lower in r²SCAN in 18 of 70 random defects, by 0.55 eV on average (19% of those formation energies) and up to 1.3. After two, a third round did so in 8 of 50 others, by 0.47 eV on average (23% of those formation energies) and up to 1.0. A state with fewer than two unpaired electrons had our DFT code's light search for lower electronic states, and its standard one lowered none of 180 such states. In 139 defects, VASP's r²SCAN levels on the same structures differed by 0.02 eV on average (0.8% of the first layer's HSE06 gap). In 73 cases drawn at random, a wider search from another seed found a passivated form over 0.1 eV lower in r²SCAN for 21, by up to 3.44 eV (74% of its binding energy). In 69 cases, VASP's r²SCAN binding energy on the same structures differed by 0.03 eV on average (0.5%).", "notes": ["The stack was built round an H atom at this site, so a larger passivant may have less room than one that was there as the insulator grew.", "In each charge the search preferred forms in which the passivant stays as a cap on that atom. One with other bonds can be lower.", "With the passivant: No other charge was run, as no form had an orbital at the defect that could take one in that range. This cell can't show a shallow level."], "conventions": "Edges, levels and orbitals count from each functional's own valence edge of Si, where that layer comes nearest to the bare defect. A built-in field makes that edge vary with depth, which moves any energy that changes the charge. A binding energy is what it takes to remove the passivant, and a reaction energy is negative where passivation gives energy off. An energy at an edge or at mid-gap has the Fermi level there in Si, and each defect in its lowest held charge. Atoms keep their numbers in the clean stack, added ones follow those, and z runs across the layers. Each near atom is at its periodic image nearest the defect, so a bond may cross the cell's edge. An IAO charge is an atom's charge in our DFT code's intrinsic atomic orbitals.", "band_edges_eV": {"HSE06": {"Si": {"valence": 0.0, "conduction": 1.13}, "amorphous HfO₂": {"valence": -2.86, "conduction": 2.69}}, "HISS": {"Si": {"valence": 0.0, "conduction": 1.41}, "amorphous HfO₂": {"valence": -3.22, "conduction": 3.13}}, "TASK": {"Si": {"valence": 0.0, "conduction": 1.0}, "amorphous HfO₂": {"valence": -2.6, "conduction": 2.71}}, "r²SCAN": {"Si": {"valence": 0.0, "conduction": 0.76}, "amorphous HfO₂": {"valence": -2.34, "conduction": 2.11}}, "G₀W₀ from HSE06, in the bulk crystal, on HSE06's scale, with no like correction to the defect's levels": {"known_error": "G₀W₀'s edges aren't shown to be better than the hybrids'. It has no vertex terms or vibrations, its gap of Si is 1.41 eV, or 26% over the 1.12 measured at room temperature, and a start from r²SCAN made seven crystals' gaps 6 to 15% narrower.", "Si": {"valence": -0.55, "conduction": 0.86}}}, "binding_energy_eV": {"against a free Cl atom": {"with both in charge 0": {"HSE06": 4.06, "HISS": 4.15, "r²SCAN": 4.22}, "at the valence edge": {"HSE06": 3.74, "HISS": 3.69, "r²SCAN": 4.21}, "at mid-gap": {"HSE06": 4.06, "HISS": 4.15, "r²SCAN": 4.22}, "at the conduction edge": {"HSE06": 3.93, "HISS": 4.08, "r²SCAN": 4.21}}}, "reaction_energy_at_mid-gap_eV": {"exchanging atoms with Cl₂ molecules": {"HSE06": -2.75, "HISS": -2.95, "r²SCAN": -2.92}, "from HCl, giving off 1/2 H₂": {"HSE06": -1.77, "HISS": -1.93, "r²SCAN": -1.96}}, "effect on the gap of Si": {"bare, it has a deep level in the gap; with the passivant, it is neutral across the gap": ["HSE06", "HISS", "r²SCAN"]}, "lowest_held_charges_as_the_Fermi_level_rises_through_that_gap": {"bare": {"HSE06": ["+1", "0", "−1"], "HISS": ["+1", "0", "−1"], "TASK": ["0", "−1"], "r²SCAN": ["+1", "0", "−1"]}, "passivated": {"HSE06": ["0"], "HISS": ["0"], "r²SCAN": ["0"]}}, "charge_transition_levels_eV": {"bare": {"+1/0": {"HSE06": 0.32, "HISS": 0.46, "TASK": -0.09, "r²SCAN": 0.01}, "0/−1": {"HSE06": 1.0, "HISS": 1.34, "TASK": 0.87, "r²SCAN": 0.75}}, "passivated": "No deep level was found."}, "agreement_of_the_functionals": {"spread_of_the_binding_energy_at_mid-gap": "0.16 eV, or 4% of HSE06's binding energy", "all_give_the_reaction_with_the_elements_one_sign": true, "all_give_one_effect_on_the_gap": true}, "bare_at_mid-gap_in_HSE06": [{"charge": "0", "net_spin_moment_mu_B": 1, "atoms": [{"atom": "Si4", "bonds_angstrom": {"O117": 1.636, "Si11": 2.323, "Si12": 2.33}, "bond_angles_degrees": [101.0, 104.2, 115.9], "iao_charge": 0.52, "iao_charge_in_the_clean_stack": 0.69}], "largest_move_of_a_host_atom_angstrom": {"within 5 Å": 0.06, "beyond": 0.01}, "hirshfeld_spins": {"Si4": 0.55}, "hyperfine_couplings_MHz": [{"atom": "Si4", "isotope": "Si-29", "isotropic": -408.9, "principal_values": [-537.4, -345.9, -343.3]}, {"atom": "Si12", "isotope": "Si-29", "isotropic": -38.5, "principal_values": [-53.7, -31.8, -29.9]}, {"atom": "Si11", "isotope": "Si-29", "isotropic": -38.4, "principal_values": [-53.7, -31.7, -29.9]}, {"atom": "O117", "isotope": "O-17", "isotropic": -21.1, "principal_values": [-36.6, -13.8, -13.1]}], "localised_orbitals": [{"eV": -0.18, "spin": "up", "filling": 1.0, "share_on_the_near_atoms": 0.75, "largest_shares": {"Si4": 0.38, "Si11": 0.08, "Si12": 0.07}}, {"eV": 1.48, "spin": "down", "filling": 0.0, "share_on_the_near_atoms": 0.54, "largest_shares": {"Si4": 0.26, "Si12": 0.06, "Si11": 0.05}}], "included_correction_for_periodic_images_eV": 0.0}], "passivated_in_HSE06": [{"charge": "0", "net_spin_moment_mu_B": 0, "atoms": [{"atom": "Cl238", "bonds_angstrom": {"Si4": 2.082}, "iao_charge": -0.27}, {"atom": "Si4", "bonds_angstrom": {"O117": 1.625, "Cl238": 2.082, "Si11": 2.299, "Si12": 2.306}, "bond_angles_degrees": [104.1, 104.5, 104.8, 107.6, 113.0, 123.1], "iao_charge": 0.83, "iao_charge_in_the_clean_stack": 0.69}, {"atom": "O123", "bonds_angstrom": {"Si5": 1.64, "Hf169": 2.09}, "bond_angles_degrees": [134.4], "iao_charge": -0.87, "iao_charge_in_the_clean_stack": -0.88}, {"atom": "Hf211", "bonds_angstrom": {"O181": 1.977, "O184": 2.007, "O175": 2.062, "O131": 2.062, "O202": 2.081}, "iao_charge": 1.55, "iao_charge_in_the_clean_stack": 1.56}], "new_bonds_angstrom": {"Si4–Cl238": 2.08}, "broken_bonds_angstrom": {"O123–Hf211": 2.84}, "largest_move_of_a_host_atom_angstrom": {"within 5 Å": 0.24, "beyond": 0.12}, "included_correction_for_periodic_images_eV": 0.0, "near_atoms_angstrom": {"Si4": [-0.54, 0.57, 0.68], "Cl238": [0.54, -0.57, -0.68], "O117": [-1.55, 1.63, -0.04], "Si11": [-1.83, -0.97, 1.8], "Si12": [1.04, 1.88, 1.72], "O202": [-0.9, 1.23, -2.96], "O181": [1.92, 1.43, -2.58], "O134": [-1.39, -1.89, -2.76], "Si20": [-0.33, -2.27, 3.05], "Hf179": [-0.26, -0.6, -3.79], "Si23": [2.36, 0.43, 3.02], "Si1": [-2.74, 2.75, 0.17], "O125": [2.9, -2.43, -1.09], "O118": [-1.73, -3.55, 0.08], "O197": [1.1, -1.98, -3.26], "Si5": [2.52, 3.08, 0.27], "Si7": [2.93, -2.76, 0.49], "Hf211": [0.55, 2.71, -3.21], "Si18": [-0.38, 3.24, 2.99], "Si19": [-3.21, 0.45, 3.02], "O123": [2.06, 3.85, -1.1], "Hf143": [-0.09, -3.61, -2.72], "O175": [-1.13, 3.9, -3.36], "O184": [0.51, 2.28, -5.17], "O131": [1.94, 4.02, -3.98], "Hf169": [3.09, 4.85, -2.62]}}], "higher_forms_with_the_passivant": {"charge 0": {"r²SCAN": [{"eV_higher": 1.04, "net_spin_moment_mu_B": 0, "new_bonds_angstrom": {"Si4–Cl238": 2.09, "Si6–O125": 1.7, "Si7–Hf147": 2.95, "O125–Hf169": 2.62, "Hf179–Cl238": 3.11}, "broken_bonds_angstrom": {"Si6–Si7": 3.19, "O125–Hf147": 3.22}}]}}, "run_times": ["r²SCAN relaxation in our DFT code, 12 runs (236 to 237 atoms): 120 to 479 s each on 16 vCPUs (AMD EPYC, AMD EPYC 9755, Intel Xeon).", "search of the defect's forms with the learned potential PET-MAD, 3 runs (236 to 237 atoms): 156 to 292 s each on 16 vCPUs (AMD EPYC, Intel Xeon).", "r²SCAN single point with a search for lower states in our DFT code, 5 runs (236 to 237 atoms): 227 to 623 s each on 16 vCPUs (AMD EPYC, Intel Xeon 6975P-C).", "r²SCAN rough single points on the proposed forms in our DFT code, 2 runs (236 to 237 atoms): 83 to 150 s each on 16 vCPUs (AMD EPYC, AMD EPYC 9R45).", "HSE06 relaxation in our DFT code, 2 runs (237 atoms): 712 to 2,594 s each on 16 vCPUs (AMD EPYC, Intel Xeon).", "HSE06 single point with a search for lower states in our DFT code, 5 runs (236 to 237 atoms): 1,135 to 3,687 s each on 32 vCPUs (AMD EPYC, AMD EPYC 9755).", "HSE06 relaxation in our DFT code, 3 runs (236 atoms): 22 to 42 s each on one H200.", "HISS single point with a search for lower states in our DFT code, 2 runs (236 atoms): 89 to 90 s each on one H200.", "HISS single point with a search for lower states in our DFT code (237 atoms): 1,365 s on 32 vCPUs (AMD EPYC).", "HISS single point with a search for lower states in our DFT code, 2 runs (236 to 237 atoms): 79 to 85 s each on one H100.", "TASK single point with a search for lower states in our DFT code, 4 runs (236 to 237 atoms): 240 to 527 s each on 16 vCPUs (AMD EPYC).", "relaxations with a learned potential, and not DFT, 2 runs (237 atoms): 6 to 8 s each on one shared H100."]}